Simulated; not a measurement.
{"formula": "RbAuSe", "space_group": "Cmcm", "property": "Mössbauer parameters", "of": {"nucleus": "197Au"}, "method": {"name": "r²SCAN+rVV10", "program": "dft", "known_error": "Those of linear gold(I) were 11 to 38% too small, and those of square-planar gold(III) up to 1.9 mm/s off, most of all where the measured one is near zero."}, "notes": ["Spin–orbit coupling is left out, which can move the gradients at and beside Au. In our tests it moved some heavy elements' by next to nothing, and Bi's in Bi₂Se₃ by over half.", "The line was fitted to shifts from −1.47 to +2.45 mm/s, so one outside that range may be further off.", "The remaining notes are on the crystal's structure and ground state.", "The gap in r²SCAN+rVV10 is typically 20 to 30% too narrow, by our tests.", "With spin–orbit coupling a gap in r²SCAN+rVV10 is usually too narrow, so it needn't be nearer the real one than the gap without."], "structure": {"cell": {"a": 6.719, "b": 8.348, "c": 6.688}, "sites": [["Rb", "4c", 0, 0.3686, 0.25], ["Au", "4a", 0, 0, 0], ["Se", "4c", 0, 0.788, 0.25]], "relaxed_in": "r²SCAN+rVV10", "starting_structure": "a measured one from the Crystallography Open Database"}, "values": {"sites": {"Au": {"isomer_shift_mm_per_s": null, "quadrupole_splitting_mm_per_s": -5.17, "Vzz_1e21_V_per_m2": -48.7, "asymmetry": 0.11, "Vzz_axis": "towards a neighbouring Se"}}}, "ground_state": {"method": "r²SCAN+rVV10", "program": "dft", "energy_above_hull_meV_per_atom": 0, "magnetic_order": "none"}, "notes_on_the_results": {"notes": ["The parameters are for atoms at rest. Velocities are for the γ ray of 77.3 keV. The splitting has the sign of eQVzz, for the ground level's tabulated quadrupole moment Q of +547 mb (Stone, IAEA, INDC(NDS)-0833, 2021).", "At Au the isomer shift comes out as +2.87 mm/s.", "By Löwdin's projections in the DFT code, Au's d orbitals hold 9.74 electrons, and dxy + dx²−y² − (dxz + dyz)/2 − dz² is +0.22, with z along the axis of Vzz. These counts move charge from anions to cations, so they compare only between sites with like neighbours, and to about 0.03 electron. A positive imbalance makes Vzz more positive, but uneven p orbitals, which aren't counted, often outweigh it.", "The isomer shift is against a source in Pt, from the density at the nucleus by a straight line that is fitted to the measured shifts of 12 sites. It misses those by nearly a fifth of their range, so the shift isn't given as a value."]}, "run_times": {"this_property": ["r²SCAN+rVV10 single point with electric field gradients (6 atoms, 192 k-points): 15 s on 4 vCPUs (Intel Xeon).", "r²SCAN+rVV10 single point (6 atoms, 192 k-points): 33 s on 4 vCPUs (AMD EPYC).", "Together these used 3.2 vCPU-minutes."]}}